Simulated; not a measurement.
{"formula": "PdPt5Zn6", "space_group": "P2/m", "property": "orbital make-up of the electronic states", "method": {"name": "r²SCAN, with Löwdin's projections of the states", "program": "our DFT code", "known_error": "In our tests on 61 crystals, our DFT code and VASP agreed within 0.05 eV on a centre and 1 point on a share nine times in ten, but another choice of orbitals often changes a share by 10 to 60% of itself, and typically moves a centre by 0.1 eV, or by 0.3 for an early metal's d and 0.7 for a metal's p."}, "notes": ["Our DFT code projects the states on free atoms' orbitals, made orthogonal by Löwdin's method, and our own script averages over energy, so counts and shares are approximate.", "A shell's centre is the mean energy of the middle 80% of its filled states, over all its element's atoms, and its marks are the means around their 10% and 90% points. Its count includes its share of the bonds, so a formally empty shell has one too.", "In our tests against measurement (in arXiv:1505.05245 and arXiv:2007.11150), r²SCAN put the d states of Zn and Cd 1.6 to 3.2 eV too high.", "Energies are from the Fermi level, and states are counted down to −12 eV, or −17 for Zn 3d. A shell may have gaps between its marks, so its centre is a mean and needn't be a level. Weight in a distant band can pull a mark far out, and the centre too.", "Densities of states are of both spins, and are converged to about 5%, except beside narrow peaks and in dips. Those at the Fermi level are averaged over about 0.1 eV, so beside a steep edge they take in its tail.", "These states are calculated without spin–orbit coupling, which would split Pt 5d."], "caution": "Some of these results are doubtful; see the notes after them.", "structure": {"cell": {"a": 4.476, "b": 5.727, "c": 6.683, "beta": 98.79}, "sites": [["Pd", "1a", 0, 0, 0], ["Pt", "1b", 0, 0.5, 0], ["Pt", "2m", 0.3365, 0, 0.6693], ["Pt", "2n", 0.3346, 0.5, 0.6683], ["Zn", "2j", 0.5, 0.2499, 0], ["Zn", "4o", 0.165, 0.2499, 0.3341]], "relaxed_in": "r²SCAN", "starting_structure": "a calculated one from the Alexandria database"}, "values": {"filled_shells": {"Pd 4d": {"electrons_per_atom": 9.5, "centre_eV": -3.18, "lower_mark_eV": -5.6, "upper_mark_eV": -1.7}, "Pt 5d": {"electrons_per_atom": 9.3, "centre_eV": -3.4, "lower_mark_eV": -6.2, "upper_mark_eV": -1.7}, "Zn 3d": {"electrons_per_atom": 10.0, "centre_eV": -7.43, "lower_mark_eV": -7.9, "upper_mark_eV": -6.3}}, "states_at_the_fermi_level_per_eV_per_atom": 0.19, "mean_states_per_eV_per_atom_in_ranges_from_the_fermi_level": {"−1.5 to 0 eV": 0.33, "−0.3 to 0 eV": 0.21, "0 to 0.3 eV": 0.18, "0 to 1.5 eV": 0.25}, "shares_at_the_fermi_level_percent": {"Pt 5d": 29, "Pd 4d": 5, "Zn 3d": 2, "the rest": 63}, "states_at_the_fermi_level_per_eV_per_atom_of_its_element": {"Pd 4d": 0.11, "Pt 5d": 0.13, "Zn 3d": 0.008}}, "ground_state": {"method": "r²SCAN", "program": "our DFT code", "energy_above_hull_meV_per_atom": 0, "magnetic_order": "none"}, "notes_on_the_results": {"notes": ["Within 1.5 eV of the Fermi level the density of states, per eV and atom and averaged over about 0.1 eV, is highest (0.72) at the lower end of that range. Within 1.5 eV of the Fermi level it is lowest (0.18) at +0.20 eV.", "The rest of the states lies in shells that aren't named, such as most elements' outer s, or in no orbital, as between the atoms. At the Fermi level it is so large that the named shells are a poor description. Most metals' empty p shells aren't projected on, so their neighbours' counts and shares take in part of that weight."]}, "run_times": {"this_property": ["Our DFT code, r²SCAN single point with density of states (12 atoms, 288 k-points, 1,800-point k-mesh for the density of states): 53 s on 16 vCPUs (AMD EPYC)."]}}